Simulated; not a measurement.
{"formula": "MgSi0.375Ge0.625P2", "space_group": "I-42d", "property": "random alloy", "of": {"alloy": "MgSi1-xGexP2", "x": 0.625}, "method": {"name": "r²SCAN on a special quasirandom cell of 128 atoms, at 0 K and without the entropy of mixing; the gap is HSE06's without spin–orbit coupling, self-consistent on one k-point, plus what a dense mesh adds in the end members, and with degenerate band edges averaged", "program": "The DFT code, and icet 4.0 for the arrangement", "known_error": "In our tests on 14 alloys of tetrahedral semiconductors, the gap (with spin–orbit coupling, where that was calculated) was on average 0.2 eV narrower than the measured one (mostly at low temperature); outside the nitrides the bowing was on average 0.1 eV off, and usually too small; and six alloys' interaction parameters lay on average 0.03 eV from those fitted to phase diagrams, usually above."}, "notes": ["A point with no name holds a band edge of an end member, and in the alloy may lie on a valley's slope.", "The distances are means over each shared site's 4 nearest atoms.", "The formation energy is relative to hcp Mg, diamond Si, diamond Ge and black P (measured enthalpies usually start from red P or else from white P, which lies higher).", "Coordinates of k are in the reciprocal axes of the conventional cell."], "structure": {"cell": {"a": 5.75, "c": 10.452}, "sites": [["Mg", "4a", 0, 0, 0], [{"Si": 0.375, "Ge": 0.625}, "4b", 0, 0, 0.5], ["P", "8d", 0.285, 0.25, 0.125]], "relaxed_in": "r²SCAN", "starting_structure": "one between the relaxed MgSiP2 and MgGeP2, both begun in the structure of MgSiP2, which is a calculated one from the Open Quantum Materials Database"}, "values": {"band_gap_eV": 2.05, "band_gap_with_spin_orbit_eV": 2.05, "gap_type": "direct", "valence_top_at": "Γ", "conduction_bottom_at": "Γ", "gaps_to_the_conduction_edge_at_other_points_eV": {"near k = (0.1, 0, 1)": 2.27}, "bowing_at_this_x_eV": 0.06, "end_members_gaps_in_this_structure_eV": {"MgSiP2": 2.0, "MgGeP2": 2.11}, "mixing_energy_meV_per_atom": 0.8, "interaction_parameter_eV_per_shared_site": 0.013, "formation_energy_eV_per_atom": -0.448, "density_g_per_cm3": 2.73, "volume_Å3_per_atom": 21.6, "volume_above_vegards_law_percent": 0.0, "mean_nearest_neighbour_distances_Å": {"Si–P": 2.26, "Ge–P": 2.33}}, "ground_state": {"method": "r²SCAN", "program": "dft", "energy_above_hull_meV_per_atom": 3}, "notes_on_the_results": {"notes": ["The structure is the supercell's average, in MgSiP2's symmetry, and the atoms lie up to 0.09 Å from its sites. A learned potential took the relaxation's first steps, and DFT finished it."]}, "run_times": {"this_property": ["r²SCAN single point, 2 runs (8 atoms): 9 s (245 k-points) and 12 s (75 k-points, spin-polarised) on 4 vCPUs (Intel Xeon).", "r²SCAN relaxation (8 atoms, 75 k-points, 5 steps): 9 s on 4 vCPUs (Intel Xeon 6975P-C).", "r²SCAN single point with band energies, 2 runs (8 atoms, 75 k-points): 7 s (bands at 3 k-points) and 12 s (bands at 59 k-points) on 4 vCPUs (Intel Xeon).", "The learned potential PET-MAD, first guess at the structure, which DFT may not use (8 atoms): 14 s on 4 vCPUs (AMD EPYC).", "r²SCAN single point, 4 runs (8 atoms): from 8 s (245 k-points) to 11 s (128 k-points) on 4 vCPUs, summing to 38 s.", "r²SCAN relaxation (8 atoms, 75 k-points, 5 steps): 9 s on 4 vCPUs (Intel Xeon).", "r²SCAN relaxation (128 atoms, 2×2×2 k-mesh, 4 steps): 76 s on 16 vCPUs (AMD EPYC).", "r²SCAN single point with band energies, 4 runs (8 atoms): from 6 s (75 k-points, bands at 11 k-points) to 8 s (75 k-points, bands at 38 k-points) on 4 vCPUs, summing to 28 s.", "r²SCAN single point with band energies (128 atoms, 1 k-point, bands at 9 k-points): 2.6 min on 16 vCPUs (Intel Xeon).", "The learned potential PET-MAD, relaxations of the shaken end members, with the choice of their supercell (128 atoms): 50 s on 4 vCPUs (Intel Xeon).", "HSE06 single point with band energies, 4 runs (8 atoms, bands at 5 k-points): from 13 s (75 k-points) to 18 s (16 k-points) on 16 vCPUs, summing to 59 s.", "icet and the learned potential PET-MAD, search for a special quasirandom structure, and its relaxation to start DFT from (128 atoms): 28 s on 4 vCPUs (Intel Xeon).", "r²SCAN+SOC single point with band energies, 2 runs (8 atoms, 16 k-points, bands at 5 k-points): 10 to 15 s each on 4 vCPUs.", "HSE06 single point with unfolded bands (128 atoms, 1 k-point, bands at 3 k-points): 21 min on 32 vCPUs (Intel Xeon).", "Together these used 13 vCPU-hours.", "Its runs, timed or not, include those on its pure end members."]}}